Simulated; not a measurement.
{"material": "R-3m LiPb(10-11) on I4/mmm WSi₂(001)", "family": "joints between two conductors", "design": {"substrate": "WSi2", "film": "LiPb", "fit": 1}, "method": "One abrupt interface between two stoichiometric slabs in vacuum, at 0 K, with the film strained to the substrate. Indices are on the axes of each space group's standard setting. Each crystal was relaxed beforehand in r²SCAN+rVV10 in VASP. The learned potential PET-MAD ranked its faces and endings, and with D3 chose the arrangement, and but for magnetic metals and some other magnets set the film's thinning and inner displacements and each slab's far face, which DFT holds as they are. r²SCAN+rVV10 in our DFT code (PAW, 480 eV, dipole correction) relaxed up to 6 Å on each side of the interface, and the same atoms of each slab alone, for up to three pairs of endings. The values are those of the pair with the highest work of separation less the cost of its two cuts, which is the potential's less what the bare slabs gain in DFT.", "check_against_measurements": {"summary": "The works were compared with published values for 30 pairs. The 6 pairs of solid elements, whose values rest on estimated surface energies, were 0.27 J/m² off (root mean square), but the 24 of a metal on a carbide, nitride or boride, mostly measured as liquid drops and then raised by 28% (the median by which the solid metals' calculated surface energies exceed their liquids' measured surface tensions), were 1.3 J/m² too high on average, and their differences hardly beat predicting none (1.15 against 1.26 J/m²). The work functions of 41 faces, nearly all of elements, were 0.31 eV off, and 0.11 eV too low on average. Works between other compounds, and the distance, are unchecked. About a fifth of the library was added after this comparison: most of its magnets, ordered alloys and semimetals, every crystal of over 24 atoms, and those with Pr, Nd or a noble gas.", "properties": {"work of separation": {"bar": "missed, with an error in a change of 1.18 J/m², against a bar of 0.45 and 1.44 for predicting no change", "least_change_taken_as_resolved": "1.45 J/m²"}, "contact potential": {"bar": "missed, with an error in a change of 0.41 eV, against a bar of 0.30 and 0.82 for predicting no change", "least_change_taken_as_resolved": "0.45 eV"}}}, "warnings": ["Nothing tests how far the two crystals would react in time, or whether this interface could be grown. Other faces, endings or oxygen contents can give very different values."], "substrate": {"formula": "WSi2", "space_group": "I4/mmm", "lattice_lengths_A": [3.204, 3.204, 7.795], "face": "(001)", "cells_in_the_ending": 1, "outer_planes_before_relaxing": "Si, W at 1.3 Å, Si at 2.6 Å", "on_the_relaxed_bare_face": "each element's outermost atom lies at a depth of 0.0 Å for Si and 1.2 Å for W", "bare_work_function_eV": 4.61}, "film": {"formula": "LiPb", "space_group": "R-3m", "lattice_lengths_A": [4.973, 4.973, 6.115], "face": "(10-11)", "cells_in_the_ending": 1, "outer_planes_before_relaxing": "Pb, Li at 1.8 Å", "on_the_relaxed_bare_face": "each element's outermost atom lies at a depth of 0.0 Å for Pb and 1.7 Å for Li", "note": "The lattice lengths are the unstrained crystal's, and the bare levels the strained film's.", "bare_work_function_eV": 4.12}, "fit": "4 cells of LiPb(10-11) on 5 of WSi₂(001), with [01-1-1] along [120], in 51.3 Å² and 77 atoms; the film is strained by +1.9% and +1.6% in the plane and −1.8% along its normal", "values": {"work_of_separation_J_per_m2": 1.56, "shortest_distance_across_A": 2.69, "contact_potential_eV": -0.48}, "standard_errors": {}, "definitions": {"work_of_separation_J_per_m2": "The energy to part the interface into two relaxed slabs, with the film still strained.", "shortest_distance_across_A": "The shortest distance between an atom of the substrate and one of the film.", "contact_potential_eV": "The film's work function less the substrate's, on the bare faces that join."}, "search": ["the learned potential PET-MAD, with D3's dispersion, relaxed 32 placings of 2 pairs of endings, and has a work of separation of 1.37 J/m² for this one", "WSi₂ ends, before relaxing and in one cell of its face, in Si, W at 1.3 Å, Si at 2.6 Å", "LiPb ends, before relaxing and in one cell of its face, in Pb, Li at 1.8 Å"], "other_endings": ["in the same DFT with LiPb ending in Li, Pb at 1.8 Å, which ranks 0.07 J/m² behind: contact potential −1.78 eV and work of separation 1.47 J/m², with a bare work function of 2.83 eV for LiPb and Li–Si nearest across (its joined cell's furthest atom, of Li, moved 0.94 Å)"], "bonding": "shortest distance across 2.69 Å (Pb–Si, the film's atom first); contacts within 1.17 times their covalent radii and 0.7 Å of both atoms' shortest: Pb–Si 9.7 per nm² at 2.69–2.94 Å, Pb–W 1.9 per nm² at 3.29 Å", "structure": {"cell_A": [[3.204, 6.407, 0.0], [-6.407, 3.204, 0.0], [0.0, 0.0, 38.4]], "symbols": "Si W Si Si W Si Si W Si Si W Si Si W Si Si W Si Si W Si Si W Si Si W Si Si W Si Si W Si Si W Si Si W Si Si W Si Si W Si Li Pb Li Pb Li Pb Li Pb Li Pb Li Pb Li Pb Li Pb Li Pb Li Pb Li Pb Li Pb Li Pb Li Pb Li Pb Li Pb", "substrate_atoms": 45, "positions_from_the_learned_potential_A": [[-1.6, 4.8, 6.95], [-3.2, 3.2, 8.22], [-1.6, 4.8, 9.47], [-3.2, 3.2, 10.78], [-1.6, 4.81, 12.07], [-3.2, 3.2, 13.36], [-1.6, 4.8, 14.66], [-3.2, 3.2, 15.91], [-1.61, 4.83, 17.21], [-1.6, 8.01, 6.95], [-3.2, 6.41, 8.22], [-1.6, 8.01, 9.47], [-3.2, 6.41, 10.78], [-1.6, 8.01, 12.07], [-3.2, 6.41, 13.36], [-1.6, 8.01, 14.64], [-3.21, 6.41, 15.91], [-1.58, 8.01, 17.19], [-4.8, 4.8, 6.95], [-6.4, 3.2, 8.22], [-4.8, 4.8, 9.47], [-3.2, 9.61, 10.78], [-4.81, 4.81, 12.07], [-6.41, 3.21, 13.36], [-4.8, 4.81, 14.66], [-6.4, 3.21, 15.91], [-4.78, 4.78, 17.21], [1.61, 4.8, 6.95], [0.0, 3.2, 8.22], [1.61, 4.8, 9.47], [0.0, 3.2, 10.78], [1.6, 4.81, 12.07], [0.0, 3.2, 13.36], [1.6, 4.8, 14.66], [0.0, 3.2, 15.97], [1.63, 4.82, 17.2], [-1.6, 1.6, 6.95], [0.0, 6.41, 8.22], [-1.6, 1.6, 9.47], [0.0, 6.41, 10.78], [-1.6, 1.6, 12.07], [0.0, 6.4, 13.35], [-1.6, 1.6, 14.66], [-0.01, 6.4, 15.9], [-1.63, 1.58, 17.21], [-2.42, 2.41, 31.45], [-0.01, 3.21, 30.03], [-2.41, 2.41, 28.32], [-0.02, 3.2, 26.64], [-2.42, 2.4, 24.91], [-0.13, 3.15, 23.17], [-2.5, 2.41, 21.3], [-0.04, 3.2, 19.27], [-0.81, 5.61, 31.45], [1.59, 6.41, 30.03], [-0.81, 5.61, 28.32], [1.59, 6.4, 26.64], [-0.82, 5.6, 24.91], [1.59, 6.47, 23.18], [-0.75, 5.59, 21.45], [1.6, 6.34, 19.62], [-5.62, 4.01, 31.45], [-3.22, 4.81, 30.03], [-5.62, 4.01, 28.32], [-3.22, 4.8, 26.64], [-5.63, 4.0, 24.91], [-3.21, 4.76, 23.17], [-5.62, 4.06, 21.4], [-3.19, 4.94, 19.63], [-4.02, 7.21, 31.45], [-1.61, 8.01, 30.03], [-4.01, 7.21, 28.32], [-1.62, 8.01, 26.64], [-4.03, 7.2, 24.91], [-1.6, 8.03, 23.21], [-4.18, 7.17, 21.58], [-1.9, 7.96, 19.9]], "relaxed_positions_A": [[-1.6, 4.8, 6.95], [-3.2, 3.2, 8.22], [-1.6, 4.8, 9.47], [-3.2, 3.2, 10.78], [-1.6, 4.81, 12.07], [-3.2, 3.2, 13.36], [-1.6, 4.8, 14.67], [-3.2, 3.2, 15.93], [-1.64, 4.8, 17.21], [-1.6, 8.01, 6.95], [-3.2, 6.41, 8.22], [-1.6, 8.01, 9.47], [-3.2, 6.41, 10.78], [-1.6, 8.01, 12.07], [-3.2, 6.41, 13.36], [-1.6, 8.01, 14.66], [-3.21, 6.42, 15.94], [-1.6, 8.01, 17.21], [-4.8, 4.8, 6.95], [-6.4, 3.2, 8.22], [-4.8, 4.8, 9.47], [-3.2, 9.61, 10.78], [-4.81, 4.81, 12.07], [-6.41, 3.2, 13.36], [-4.8, 4.81, 14.67], [-6.4, 3.21, 15.94], [-4.77, 4.82, 17.21], [1.61, 4.8, 6.95], [0.0, 3.2, 8.22], [1.61, 4.8, 9.47], [0.0, 3.2, 10.78], [1.6, 4.81, 12.07], [0.0, 3.2, 13.36], [1.6, 4.81, 14.67], [0.0, 3.2, 16.0], [1.59, 4.84, 17.21], [-1.6, 1.6, 6.95], [0.0, 6.41, 8.22], [-1.6, 1.6, 9.47], [0.0, 6.41, 10.78], [-1.6, 1.6, 12.07], [0.0, 6.41, 13.36], [-1.6, 1.6, 14.67], [-0.01, 6.4, 15.94], [-1.59, 1.57, 17.21], [-2.43, 2.41, 31.84], [-0.03, 3.21, 30.42], [-2.43, 2.41, 28.71], [-0.03, 3.2, 27.03], [-2.44, 2.4, 25.3], [-0.03, 3.21, 23.41], [-2.46, 2.42, 21.7], [-0.02, 3.21, 19.29], [-0.83, 5.61, 31.84], [1.57, 6.42, 30.42], [-0.83, 5.61, 28.71], [1.57, 6.41, 27.03], [-0.84, 5.6, 25.3], [1.57, 6.4, 23.43], [-0.81, 5.63, 21.68], [1.58, 6.42, 19.69], [-5.64, 4.01, 31.84], [-3.24, 4.81, 30.42], [-5.64, 4.01, 28.71], [-3.24, 4.8, 27.03], [-5.65, 4.0, 25.3], [-3.24, 4.81, 23.43], [-5.64, 3.97, 21.68], [-3.22, 4.8, 19.69], [-4.04, 7.22, 31.84], [-1.63, 8.02, 30.42], [-4.03, 7.21, 28.71], [-1.64, 8.01, 27.03], [-4.05, 7.21, 25.3], [-1.64, 8.01, 23.5], [-4.02, 7.19, 21.67], [-1.61, 8.01, 19.89]], "largest_force_eV_per_A": 0.044}, "run_times": ["structure search with the learned potential PET-MAD and D3 (77 atoms): 102 s on 16 vCPUs (AMD EPYC).", "r²SCAN+rVV10 relaxation of a slab in our DFT code, 5 runs (32 to 77 atoms): 38 to 268 s each on 16 vCPUs (Intel Xeon).", "r²SCAN+rVV10 single point of a slab in our DFT code, 5 runs (32 to 77 atoms): 37 to 207 s each on 16 vCPUs (Intel Xeon)."]}